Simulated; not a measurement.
{"material": "NiSi₂ on c-BN(001)", "family": "contacts to nitride semiconductors", "design": {"semiconductor": "c-BN", "face": "(001)", "contact": "NiSi2"}, "name": "NiSi₂ on c-BN(001)", "semiconductor": "c-BN", "semiconductor_face": "(001)", "contact": "NiSi2", "contact_structure": "fluorite type", "contact_space_group": "Fm-3m", "spin": "none, so any magnetic order is left out", "terminating_element": null, "segregated_element": null, "method": "Periodic cells of alternating semiconductor and contact, each with two interfaces and its own orientation of the contact, which takes the strain. The learned potential PET-MAD chose each cell's endings and arrangement. Our DFT code then relaxed all but the semiconductor's middle in r²SCAN (PAW, 480 eV). A barrier joins r²SCAN's Fermi level to the bulk's HSE06 band edges through the electrostatic potential in that middle, with spin–orbit coupling in the valence edge. It and the interface energy are means of the cell's two interfaces. The interface energy is against the bulk semiconductor and the strained contact, whose strain energy is the learned potential's, at the chemical potentials given, which are in the middle of any range that is left free, and against the pure element for any added atoms. That with no reservoir has each cell at the potentials that favour it least, of those that the two crystals allow. A relaxation has settled once its forces are under 0.12 eV/Å and the next step promises under 0.03 eV, or once they are under 0.35 eV/Å and two steps have gained under 0.03 eV.", "check_against_measurements": {"summary": "This method failed its comparison with measurements on such contacts. Against published electron barriers of 13 contacts on GaN and AlN, it was 1.16 eV off (root mean square), though studies of n-type and p-type layers differ by more than that among themselves. Within one study, the difference between two contacts was 1.00 eV off, which is worse than the 0.42 eV of predicting none. AlGaN₂, BN, most compounds and interface energies are unchecked. That comparison came before the search was made to favour stoichiometric faces, and a rerun of most of its cases was still worse than predicting none. The calculated gaps of GaN and AlN are 3.15 and 5.61 eV, against a measured 3.43 (Liu et al., MRS Proceedings) and 6.02 (Physical Review B 82, 075208, 2010). So these values are this method's, and aren't known to be a real contact's.", "properties": {}}, "notes": ["with one cell, the barrier is that of the arrangement found, and another search could give a different one", "every interface is clean and at 0 K; the search lets the outer 3 to 4 Å of each crystal mix, which for a reactive metal can take up most or all of the contact, as that may be only 11 Å thick", "the search is short and can miss the lowest arrangement, and the barriers have no image lowering or band bending", "the k-mesh is shifted to leave out the zone's centre, so states at a band's very edge aren't sampled; a negative barrier means that the Fermi level lies in the band, and its size is rough", "VASP supplied the band edges' small steps from the k-mesh to the true extrema, and the spin–orbit shift", "in choosing the cells, any more or less N than a stoichiometric face has was priced at whichever end of the semiconductor's range of chemical potentials favours it least"], "electron_barrier_eV": 3.12, "hole_barrier_eV": 2.66, "hse06_band_gap_eV": 5.78, "interface_energy_J_per_m2": 3.16, "interface_energy_with_no_reservoir_J_per_m2": 3.43, "values_are": "means over the cells", "cells_without_a_result": 0, "barrier_standard_error_eV": 0.34, "barrier_standard_error_is": "from the difference between a cell's two interfaces", "chemical_potentials_against_the_elements_eV": {"B": -1.32, "N": -1.32, "Ni": -0.53, "Si": -0.26}, "cells": [{"contact_face": "(110)", "contact_strains_percent": [0.6, -5.1], "area_angstrom2": 39.2, "formula": "B57N58Ni14Si28", "electron_barrier_eV": 3.12, "hole_barrier_eV": 2.66, "interface_energy_J_per_m2": 3.16, "rough_electron_barriers_at_the_semiconductors_upper_and_lower_faces_from_the_field_in_its_middle_eV": [2.78, 3.45], "k_mesh": [6, 4, 1], "largest_force_eV_per_angstrom": 0.194, "relaxation_settled": true, "thickest_mixed_layer_angstrom": 0.0, "contact_atoms": 42, "contact_atoms_over_3.6_angstrom_from_the_semiconductors": 25, "structure_from_the_learned_potential": {"lattice_angstrom": [[5.11, 0.0, 0.0], [0.0, 7.665, 0.0], [0.219, 2.171, 31.524]], "species": ["Si", "Si", "Ni", "Si", "Ni", "Si", "Si", "Si", "Ni", "Si", "N", "N", "N", "N", "B", "B", "B", "B", "B", "B", "N", "N", "N", "N", "N", "N", "B", "B", "B", "B", "B", "B", "N", "N", "N", "N", "N", "N", "B", "B", "B", "B", "B", "B", "N", "N", "N", "N", "N", "N", "B", "B", "B", "B", "B", "B", "N", "N", "N", "N", "N", "N", "B", "B", "B", "B", "B", "B", "N", "N", "N", "N", "N", "N", "B", "B", "B", "B", "B", "B", "N", "N", "N", "N", "N", "N", "B", "B", "B", "B", "B", "B", "N", "N", "N", "N", "N", "N", "B", "B", "B", "B", "B", "B", "N", "N", "N", "N", "N", "N", "B", "B", "B", "B", "B", "B", "N", "N", "N", "N", "N", "N", "B", "B", "B", "Si", "Si", "Si", "Si", "Ni", "Ni", "Ni", "Si", "Si", "Si", "Ni", "Si", "Ni", "Si", "Si", "Si", "Si", "Si", "Ni", "Ni", "Si", "Si", "Si", "Si", "Ni", "Ni", "Si", "Si", "Si", "Si", "Ni", "Ni"], "cartesian_positions_angstrom": [[3.669, 5.873, -11.07], [1.206, 5.919, -11.027], [4.984, 4.0, -10.973], [3.542, 1.95, -10.924], [4.943, 0.112, -10.752], [1.488, 1.389, -9.611], [1.39, 4.024, -9.29], [3.68, 3.912, -9.223], [1.353, 7.073, -8.799], [3.866, 7.045, -8.736], [1.269, 2.546, -8.2], [3.823, 2.572, -8.111], [3.841, 5.288, -8.046], [1.274, 5.239, -8.021], [5.084, 2.533, -7.308], [2.574, 2.538, -7.281], [0.009, 5.147, -7.17], [2.546, 5.158, -7.162], [0.013, 7.614, -7.16], [2.501, 7.63, -7.169], [0.001, 1.26, -6.369], [2.549, 1.263, -6.356], [0.008, 3.824, -6.331], [2.545, 3.83, -6.322], [-0.001, 6.388, -6.241], [2.556, 6.401, -6.243], [3.834, 1.276, -5.43], [3.837, 3.82, -5.424], [1.272, 3.83, -5.418], [1.273, 1.278, -5.423], [3.836, 6.395, -5.354], [1.273, 6.391, -5.352], [3.831, 2.542, -4.53], [1.276, 2.548, -4.532], [1.278, 0.013, -4.496], [3.833, 5.1, -4.498], [3.829, 0.019, -4.499], [1.275, 5.103, -4.496], [2.554, 0.015, -3.596], [2.554, 2.552, -3.626], [2.553, 5.1, -3.602], [5.11, 0.014, -3.599], [5.111, 2.551, -3.626], [5.112, 5.102, -3.6], [2.555, 1.278, -2.71], [2.555, 3.832, -2.71], [2.555, 6.387, -2.71], [5.11, 1.278, -2.71], [5.11, 3.832, -2.71], [5.11, 6.387, -2.71], [3.832, 6.387, -1.807], [3.832, 1.278, -1.807], [3.832, 3.832, -1.807], [1.278, 6.387, -1.807], [1.278, 1.278, -1.807], [1.278, 3.832, -1.807], [3.832, 7.665, -0.903], [3.832, 2.555, -0.903], [3.832, 5.11, -0.903], [1.278, 7.665, -0.903], [1.278, 2.555, -0.903], [1.278, 5.11, -0.903], [0.0, 5.11, 0.0], [0.0, 0.0, 0.0], [0.0, 2.555, 0.0], [2.555, 5.11, 0.0], [2.555, 0.0, 0.0], [2.555, 2.555, 0.0], [0.0, 6.387, 0.903], [0.0, 1.278, 0.903], [0.0, 3.832, 0.903], [2.555, 6.387, 0.903], [2.555, 1.278, 0.903], [2.555, 3.832, 0.903], [1.278, 3.832, 1.807], [1.278, 6.387, 1.807], [1.278, 1.278, 1.807], [3.832, 3.832, 1.807], [3.832, 6.387, 1.807], [3.832, 1.278, 1.807], [1.278, 5.11, 2.71], [1.278, 7.665, 2.71], [1.278, 2.555, 2.71], [3.832, 5.11, 2.71], [3.832, 7.665, 2.71], [3.832, 2.555, 2.71], [2.556, 2.552, 3.608], [2.553, 5.106, 3.61], [2.553, -0.0, 3.608], [0.0, 2.556, 3.605], [0.003, 5.107, 3.607], [0.004, -0.002, 3.605], [0.007, 6.383, 4.511], [2.557, 1.281, 4.517], [2.555, 6.383, 4.512], [5.112, 3.827, 4.516], [0.014, 1.282, 4.514], [2.548, 3.825, 4.521], [1.287, 1.286, 5.418], [3.837, 6.382, 5.392], [3.84, 1.289, 5.404], [1.272, 3.832, 5.421], [1.282, 6.382, 5.408], [3.834, 3.82, 5.408], [3.833, 0.001, 6.28], [1.28, -0.004, 6.302], [3.835, 5.099, 6.301], [1.284, 2.565, 6.341], [1.277, 5.106, 6.334], [3.838, 2.557, 6.344], [2.57, -0.004, 7.171], [5.097, -0.005, 7.171], [2.576, 5.112, 7.203], [5.092, 5.108, 7.209], [0.025, 2.549, 7.245], [2.546, 2.557, 7.247], [2.576, 6.385, 8.085], [5.082, 6.395, 8.101], [2.552, 1.256, 8.109], [0.016, 1.241, 8.116], [5.094, 3.848, 8.161], [2.611, 3.863, 8.173], [3.812, 6.472, 8.984], [1.281, 6.461, 8.979], [3.864, 3.77, 9.059], [1.301, 0.82, 9.335], [3.839, 1.271, 9.344], [1.288, 4.096, 9.389], [4.07, 5.257, 10.67], [3.867, 2.819, 10.864], [1.344, 5.756, 10.846], [3.286, 7.379, 10.858], [1.48, 2.41, 10.956], [1.542, 0.158, 12.522], [1.416, 4.294, 12.76], [-0.027, 6.107, 12.772], [3.924, 4.07, 12.812], [0.268, 2.262, 12.852], [4.015, 0.468, 12.814], [3.983, 2.269, 14.73], [3.937, 6.137, 14.709], [1.364, 6.133, 14.673], [1.414, 2.291, 14.787], [2.65, 0.376, 14.706], [2.672, 4.209, 14.721], [1.4, 4.196, 16.654], [1.386, 0.382, 16.651], [3.933, 0.357, 16.641], [3.961, 4.22, 16.62], [0.092, 2.28, 16.712], [0.131, 6.129, 16.634], [3.958, 6.097, 18.596], [3.966, 2.302, 18.708], [1.357, 2.368, 18.728], [1.385, 6.044, 18.652], [2.718, 4.184, 18.498], [2.645, 0.392, 18.53]]}, "structure_relaxed_in_r2scan": {"lattice_angstrom": [[5.11, 0.0, 0.0], [0.0, 7.665, 0.0], [0.228, 2.116, 31.585]], "species": ["Si", "Si", "Ni", "Si", "Ni", "Si", "Si", "Si", "Ni", "Si", "N", "N", "N", "N", "B", "B", "B", "B", "B", "B", "N", "N", "N", "N", "N", "N", "B", "B", "B", "B", "B", "B", "N", "N", "N", "N", "N", "N", "B", "B", "B", "B", "B", "B", "N", "N", "N", "N", "N", "N", "B", "B", "B", "B", "B", "B", "N", "N", "N", "N", "N", "N", "B", "B", "B", "B", "B", "B", "N", "N", "N", "N", "N", "N", "B", "B", "B", "B", "B", "B", "N", "N", "N", "N", "N", "N", "B", "B", "B", "B", "B", "B", "N", "N", "N", "N", "N", "N", "B", "B", "B", "B", "B", "B", "N", "N", "N", "N", "N", "N", "B", "B", "B", "B", "B", "B", "N", "N", "N", "N", "N", "N", "B", "B", "B", "Si", "Si", "Si", "Si", "Ni", "Ni", "Ni", "Si", "Si", "Si", "Ni", "Si", "Ni", "Si", "Si", "Si", "Si", "Si", "Ni", "Ni", "Si", "Si", "Si", "Si", "Ni", "Ni", "Si", "Si", "Si", "Si", "Ni", "Ni"], "cartesian_positions_angstrom": [[3.665, 5.904, -11.096], [1.204, 5.96, -11.042], [4.985, 4.054, -11.005], [3.581, 1.979, -10.96], [4.956, 0.12, -10.777], [1.47, 1.392, -9.657], [1.375, 4.034, -9.308], [3.68, 3.911, -9.255], [1.351, 7.081, -8.812], [3.866, 7.044, -8.766], [1.266, 2.544, -8.231], [3.824, 2.575, -8.134], [3.841, 5.291, -8.076], [1.267, 5.244, -8.042], [5.077, 2.532, -7.328], [2.578, 2.538, -7.305], [0.012, 5.15, -7.196], [2.538, 5.162, -7.191], [0.039, 7.621, -7.165], [2.493, 7.625, -7.181], [0.004, 1.255, -6.369], [2.549, 1.256, -6.37], [0.006, 3.83, -6.347], [2.546, 3.834, -6.343], [0.001, 6.395, -6.257], [2.555, 6.4, -6.262], [3.832, 1.27, -5.444], [3.833, 3.823, -5.452], [1.275, 3.831, -5.445], [1.276, 1.276, -5.437], [3.832, 6.39, -5.377], [1.276, 6.388, -5.373], [3.832, 2.548, -4.531], [1.276, 2.551, -4.531], [1.274, 0.007, -4.504], [3.835, 5.098, -4.508], [3.833, 0.007, -4.509], [1.277, 5.102, -4.503], [2.555, 0.008, -3.61], [2.553, 2.552, -3.624], [2.556, 5.104, -3.612], [5.108, 0.008, -3.607], [5.11, 2.553, -3.624], [5.11, 5.105, -3.61], [2.555, 1.278, -2.71], [2.555, 3.832, -2.71], [2.555, 6.387, -2.71], [5.11, 1.278, -2.71], [5.11, 3.832, -2.71], [5.11, 6.387, -2.71], [3.832, 6.387, -1.807], [3.832, 1.278, -1.807], [3.832, 3.832, -1.807], [1.278, 6.387, -1.807], [1.278, 1.278, -1.807], [1.278, 3.832, -1.807], [3.832, 7.665, -0.903], [3.832, 2.555, -0.903], [3.832, 5.11, -0.903], [1.278, 7.665, -0.903], [1.278, 2.555, -0.903], [1.278, 5.11, -0.903], [0.0, 5.11, 0.0], [0.0, 0.0, 0.0], [0.0, 2.555, 0.0], [2.555, 5.11, 0.0], [2.555, 0.0, 0.0], [2.555, 2.555, 0.0], [0.0, 6.387, 0.903], [0.0, 1.278, 0.903], [0.0, 3.832, 0.903], [2.555, 6.387, 0.903], [2.555, 1.278, 0.903], [2.555, 3.832, 0.903], [1.278, 3.832, 1.807], [1.278, 6.387, 1.807], [1.278, 1.278, 1.807], [3.832, 3.832, 1.807], [3.832, 6.387, 1.807], [3.832, 1.278, 1.807], [1.278, 5.11, 2.71], [1.278, 7.665, 2.71], [1.278, 2.555, 2.71], [3.832, 5.11, 2.71], [3.832, 7.665, 2.71], [3.832, 2.555, 2.71], [2.554, 2.554, 3.611], [2.556, 5.107, 3.61], [2.554, -0.003, 3.609], [0.001, 2.552, 3.611], [-0.001, 5.108, 3.609], [0.002, -0.001, 3.61], [0.002, 6.383, 4.512], [2.557, 1.28, 4.516], [2.554, 6.383, 4.511], [5.11, 3.828, 4.516], [0.003, 1.281, 4.518], [2.552, 3.827, 4.516], [1.28, 1.283, 5.42], [3.833, 6.384, 5.403], [3.835, 1.283, 5.417], [1.276, 3.833, 5.421], [1.278, 6.385, 5.411], [3.831, 3.826, 5.42], [3.833, 0.001, 6.297], [1.279, -0.002, 6.306], [3.832, 5.104, 6.307], [1.279, 2.568, 6.341], [1.275, 5.105, 6.324], [3.837, 2.555, 6.346], [2.569, -0.007, 7.189], [5.099, -0.006, 7.196], [2.566, 5.109, 7.211], [5.094, 5.114, 7.212], [0.02, 2.554, 7.261], [2.542, 2.557, 7.258], [2.566, 6.38, 8.087], [5.081, 6.384, 8.105], [2.555, 1.258, 8.108], [0.016, 1.247, 8.118], [5.082, 3.858, 8.161], [2.586, 3.86, 8.174], [3.807, 6.424, 8.988], [1.277, 6.451, 8.973], [3.841, 3.841, 9.046], [1.31, 0.796, 9.346], [3.842, 1.276, 9.351], [1.269, 4.111, 9.42], [4.009, 5.247, 10.729], [3.852, 2.853, 10.859], [1.324, 5.763, 10.871], [3.304, 7.403, 10.852], [1.4, 2.395, 10.976], [1.54, 0.155, 12.596], [1.431, 4.273, 12.787], [0.001, 6.073, 12.831], [3.928, 4.05, 12.84], [0.252, 2.237, 12.899], [4.011, 0.419, 12.871], [3.981, 2.261, 14.79], [3.944, 6.125, 14.759], [1.366, 6.118, 14.725], [1.402, 2.274, 14.846], [2.655, 0.365, 14.756], [2.671, 4.197, 14.746], [1.405, 4.187, 16.703], [1.39, 0.379, 16.701], [3.933, 0.35, 16.698], [3.954, 4.207, 16.664], [0.092, 2.27, 16.771], [0.136, 6.125, 16.681], [3.962, 6.083, 18.642], [3.972, 2.296, 18.762], [1.362, 2.349, 18.76], [1.394, 6.04, 18.679], [2.724, 4.174, 18.54], [2.649, 0.385, 18.581]]}}], "notes_on_the_results": {"notes": ["the search could add or remove atoms at the chemical potentials given, as if from a reservoir, and the interface energy includes what that gained; had the two crystals been their only source, with pure elements left over, the same cells would give 3.43 J/m², or less if those elements reacted in turn"]}, "run_times": ["structure search with the learned potential PET-MAD, 3 runs (104 to 157 atoms): 800 to 1,501 s each on 16 vCPUs (AMD EPYC).", "r²SCAN relaxation in our DFT code (157 atoms): 309 s on 16 vCPUs (AMD EPYC).", "r²SCAN single point in our DFT code (157 atoms): 372 s on 16 vCPUs (AMD EPYC)."]}